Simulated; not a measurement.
{"formula": "AlSbO3", "space_group": "P2_12_12_1", "property": "orbital make-up of the electronic states", "method": {"name": "r²SCAN+rVV10, with Löwdin's projections of the states", "program": "our DFT code", "known_error": "In our tests on 61 crystals, our DFT code and VASP agreed within 0.05 eV on a centre and 1 point on a share nine times in ten, but another choice of orbitals often changes a share by 10 to 60% of itself, and typically moves a centre by 0.1 eV, or by 0.3 for an early metal's d and 0.7 for a metal's p."}, "notes": ["Our DFT code projects the states on free atoms' orbitals, made orthogonal by Löwdin's method, and our own script averages over energy, so counts and shares are approximate.", "A shell's centre is the mean energy of the middle 80% of its filled states, over all its element's atoms, and its marks are the means around their 10% and 90% points. Its count includes its share of the bonds, so a formally empty shell has one too.", "What a shell has below the lowest energy that is counted, as in the 2s bands of N, O and F, is left out, so its count can be short.", "Energies are from the valence-band top, and states are counted down to −12 eV, or −17 for Sb 5s. A shell may have gaps between its marks, so its centre is a mean and needn't be a level. Weight in a distant band can pull a mark far out, and the centre too.", "The shares of the highest filled and the lowest empty state are means over any states that are degenerate with them. Those within 0.3 eV can differ, since a flatter band nearby can outweigh that state.", "The rest of the states lies in shells that aren't named, such as most elements' outer s, or in no orbital, as between the atoms.", "These states are calculated without spin–orbit coupling, which would split Sb 5p.", "The remaining notes are on the crystal's structure and ground state.", "The gap in r²SCAN+rVV10 is typically 20 to 30% too narrow, by our tests."], "caution": "The crystal's structure or ground state is in some doubt; see the notes after the results.", "structure": {"cell": {"a": 5.025, "b": 5.39, "c": 11.162}, "sites": [["Al", "4a", 0.2439, 0.0819, 0.4885], ["Sb", "4a", 0.2455, 0.4346, 0.191], ["O", "4a", 0.0943, 0.6511, 0.0495], ["O", "4a", 0.1058, 0.9606, 0.8482], ["O", "4a", 0.234, 0.1518, 0.0906]], "relaxed_in": "r²SCAN+rVV10", "starting_structure": "a calculated one from the Materials Project"}, "values": {"filled_shells": {"Al 3p": {"electrons_per_atom": 0.7, "centre_eV": -3.47, "lower_mark_eV": -5.9, "upper_mark_eV": -1.1}, "Sb 5s": {"electrons_per_atom": 1.5, "centre_eV": -5.31, "lower_mark_eV": -8.1, "upper_mark_eV": -0.2}, "Sb 5p": {"electrons_per_atom": 1.5, "centre_eV": -2.94, "lower_mark_eV": -5.0, "upper_mark_eV": -0.2}, "O 2p": {"electrons_per_atom": 5.1, "centre_eV": -2.56, "lower_mark_eV": -5.8, "upper_mark_eV": -0.6}}, "shares_within_0.3_eV_of_the_valence_band_top_percent": {"O 2p": 64, "Sb 5s": 18, "Sb 5p": 14, "Al 3p": 2, "the rest": 2}, "shares_within_0.3_eV_of_the_conduction_band_bottom_percent": {"Sb 5p": 61, "O 2p": 16, "Al 3p": 4, "Sb 5s": 1, "the rest": 18}, "shares_of_the_highest_filled_state_percent": {"O 2p": 65, "Sb 5s": 17, "Sb 5p": 14, "Al 3p": 2, "the rest": 2}, "shares_of_the_lowest_empty_state_percent": {"Sb 5p": 60, "O 2p": 17, "Al 3p": 4, "Sb 5s": 1, "the rest": 18}}, "ground_state": {"method": "r²SCAN+rVV10", "program": "our DFT code", "energy_above_hull_meV_per_atom": 117, "magnetic_order": "none"}, "notes_on_the_results": {"notes": ["The remaining notes are on the crystal's structure and ground state.", "The crystal's relaxation began in space group P2_1 with 20 atoms in the primitive cell, and ended within 0.03 Å of the higher symmetry of space group P2_12_12_1.", "Another structure of this formula, one from Alexandria in space group R-3, lies 116 meV per atom below the crystal."]}, "run_times": {"this_property": ["Our DFT code, r²SCAN+rVV10 single point with density of states (20 atoms, 75 k-points, 605-point k-mesh for the density of states): 59 s on 16 vCPUs (AMD EPYC)."]}}